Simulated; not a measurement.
{"formula": "Tl2CuCdCl6", "space_group": "I4/m", "property": "magnetic ground state among collinear orders", "method": {"name": "r²SCAN+U+rVV10 (U = 3 eV on Cu)", "program": "dft", "known_error": "It can choose the wrong order, or give one to a crystal that really has none, and on three antiferromagnets of divalent Cu in our tests, r²SCAN with a U made the strongest coupling 1.3 to 1.9 times the measured one. Its competing phases and elements may have used any of our builds. Put on one zero, their energies agreed within 0.13 meV per atom in nine of ten, but about one magnetic run in fifty ended in another state."}, "notes": ["The moments are spins alone, and a site's is that within a sphere whose radius is about 0.4 of its atom's shortest bond.", "A label such as Cl2 counts that element's sites, in the structure's order.", "The values with spin–orbit coupling rest on a further run, with no atom moved and the spins started along c. All the others leave it out.", "In our tests on five chlorides and bromides, the gap in r²SCAN with a U was up to 1.5 eV too narrow.", "Where Cu is beyond divalent, the gap and the moments can be false: r²SCAN with a U gave both to LaCuO₃, whose films are paramagnetic metals (Wang et al., arXiv:2504.07369, 2025)."], "caution": "Some of these results are doubtful; see the notes after them.", "values": {"magnetic_order": "antiferromagnetic", "kind_of_order_is_decided_in_this_method": true, "net_moment_μB_per_formula_unit": 0.0, "site_moments_μB": {"Cu": [0.58, -0.58], "Cl2": [0.07, -0.07]}, "with_spin_orbit": {"sizes_of_spin_moments_μB": {"Cu": 0.58}}, "without_it_on_the_same_k_points": {"sizes_of_spin_moments_μB": {"Cu": 0.58}}, "list_of_orders": [{"order": "the ground state's order (spins opposed in half of the Cu–Cu pairs at 6.79 Å and half at 7.22 Å)", "energy_meV_per_magnetic_atom": -5.7}, {"order": "spins opposed in all of the Cu–Cu pairs at 6.79 Å and half at 7.22 Å", "energy_meV_per_magnetic_atom": -3.1}, {"order": "parallel spins", "energy_meV_per_magnetic_atom": 0}, {"order": "spins opposed in none of the Cu–Cu pairs at 6.79 Å and all at 7.22 Å", "energy_meV_per_magnetic_atom": 1.7}]}, "structure": {"cell": {"a": 6.789, "c": 10.785}, "sites": [["Tl", "4d", 0, 0.5, 0.25], ["Cu", "2a", 0, 0, 0], ["Cd", "2b", 0, 0, 0.5], ["Cl", "4e", 0, 0, 0.265], ["Cl", "8h", 0.1713, 0.2902, 0]], "relaxed_in": "r²SCAN+U+rVV10 (U = 3 eV on Cu)", "starting_structure": "a calculated one from the Alexandria database"}, "ground_state": {"method": "r²SCAN+U+rVV10", "program": "dft", "energy_above_hull_meV_per_atom": 30}, "notes_on_the_results": {"notes": ["By their coarse meshes of k-points, the list's energies can be several meV off.", "Spins are opposed in half of the Cu–Cu pairs at 6.79 Å and in half at 7.22 Å. The spins form alternating (101) layers, 5.7 Å apart. With its spins parallel, the net moment is 1.00 μB per formula unit, which counts the spin outside the spheres too.", "This is the lowest state found from five collinear starts. The list's distances and energies, per Cu, are from rougher runs with fewer k-points, on the structure relaxed from parallel spins. With the two compared states relaxed and with the full k-points, this state lies 3.3 meV per Cu below parallel spins. The list leaves out the state without moments, which lies at +392.", "The electrons with a U may settle in several states, and this is the lowest that a search found in this cell."]}}